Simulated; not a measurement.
{"property": "formation energy and charge levels of a defect in a 2D semiconductor or insulator", "host": "monolayer WS₂ (2H)", "formula": "WS2", "defect": "Co on a site of S", "symbol": "Co_S", "series": ["Atoms on a site of S, in monolayer WS₂, with what is put in changing", "Monolayers with Co on the site of an anion, with the host changing"], "method": "Plane-wave PAW DFT in our DFT code, on a free-standing monolayer that repeats only in its plane, with no symmetry and no vibrations. r²SCAN+rVV10 made 64 rough relaxations in a cell of 48 sites at one k-point, from different sites, remade bonds, random moves and net spins, and from the lowest neutral shapes among 120 relaxations in the learned potential PET-MAD and in another. r²SCAN+rVV10 relaxed the lowest few at each charge in the main cell of 108 sites at Γ, and HSE06, which has no dispersion here, relaxed the lowest few of those, and each charge's shape at the next. r²SCAN+rVV10 also tried HSE06's lowest. rev-vdW-DF2 relaxed only r²SCAN+rVV10's lowest, or failing that HSE06's. Each of these three functionals has its own lattice, which is held. Forces were brought under 0.025 eV/Å. The charges from −2 to +2 were tried. The screened hybrid is a single point on HSE06's structure. It is r²SCAN with a share of exact exchange that follows the sheet's calculated screening, from 7% at short range to 100% at long range. Spin–orbit coupling is only in the values that name it, which are single points with any moment along the normal. Each listed charge's lowest state in the main cell was tested by our DFT code's search for lower electronic states. A charged cell is corrected to a lone defect by our own form of the dielectric-slab correction (after Komsa and others, Phys. Rev. X 4, 031044), with r²SCAN+rVV10's static polarisabilities and the far atoms' potentials. The large cell has 243 sites.", "lab_check_and_known_error": "This kind missed its lab check for levels, sites and ionisation energies, and passed it for the type of doping. The levels were measured by tunnelling in Mo and W dichalcogenides on substrates, while these sheets are free, and are themselves uncertain by 0.1 to 0.35 eV. With spin–orbit shifts added, HSE06's one-electron levels missed 21 measured depths by 0.30 eV on average (14% of the gap, against a mark of 10%), mostly by being shallower, and ordered 87% of clearly different pairs rightly. Its charge transition levels missed 12 by 0.29 eV (15%), the screened hybrid's by 0.27 (14%), and both ordered only 55% rightly. HSE06 had the measured type of doping in 24 of 26 cases, and the site, shape or spin in 10 of 14, some of them measured on thicker crystals, and two hosts' ionisation energies missed by 3% on average. Before doubtful measurements were set aside those were 25 of 29, 10 of 15 and, for three hosts, 6%. No formation energy was checked against a measurement. In r²SCAN+rVV10, and mostly in Mo and W dichalcogenides, a cell about twice as large moved formation energies and levels by 0.02 eV on average (under 1% of the mean energy or gap), though a shallow carrier's can move by 0.2. In that functional VASP repeated 49 formation energies to 0.02 eV on average (0.7% of their mean size), and 99 levels to under 0.01 eV (0.3% of the gap). In 59 cases from across this kind, a search with three times the starts found an HSE06 state that was over 0.1 eV lower (4% of a typical gap) at 10 of 195 charges, by up to 0.85 eV, though at none in a Mo or W dichalcogenide.", "definitions": "A defect counts as named while its guests stay near their sites and no other atom leaves its own by most of a bond. Other defects of the same atoms, such as swaps, weren't searched in full. Charge transition levels are thermodynamic, between the lowest shapes and spins found at each charge, and include the weakly screened energy of charging a sheet in vacuum. Of the band gaps, only the screened hybrid's and G₀W₀'s have that energy too, so a level just beyond another method's edge (a negative depth) can be inside a free sheet's gap. The screened hybrid's depths can be a few tenths of an eV too large, as its gap is mostly wider than G₀W₀'s and lacks spin–orbit coupling. A substrate or a dielectric would narrow the gap, and make donors and acceptors shallower. A carrier spreads over the cell if its mean weight on the outer half of the atoms is over 60% of that on all. A charge that is only such a carrier isn't counted, and a method that doesn't hold a charge has no value for its levels. A defect that is positive at mid-gap acts as a donor, and one that is negative as an acceptor, while a neutral one may still be a deep trap. There two charges are given where a level lies within 0.1 eV, and a neutral defect's spread carrier counts as given up. The screening length is 2π times the in-plane polarisability. One-electron levels are Kohn–Sham eigenvalues above that method's valence band, aligned by the far atoms with no charge correction. They're among the ten bands on either side of the last filled one, less those that spread over the cell. Without spin or spin–orbit coupling each holds two electrons. HSE06's solid reservoirs have r²SCAN+rVV10's cells, which are scaled to its own minimum unless they hold layers, chains or molecules. In a limit that is rich in one of the host's elements, the monolayer sets the other's, and no further compound is considered. A method in which the monolayer is unstable against its elements has no such limits. Heights count from the bent sheet, and nearest atoms are in Å from the defect's middle, with z along the normal. Moments are Hirshfeld's. A small v is a vacancy.", "notes": ["The functionals differ over magnetic metals, and HSE06 suits them least, so formation energies from metallic Co are less sure, though the levels don't rest on that. In HSE06, r²SCAN+rVV10 and rev-vdW-DF2 that metal has 2.0, 1.7 and 1.6 μB, and a cohesion of 3.2, 4.9 and 5.2 eV an atom.", "Co_S(0) has opposed moments in HSE06, which favours them, so it may be a broken-symmetry stand-in for the true spin state. Its largest moment is 1.9 μB there, and 1.6 in r²SCAN+rVV10.", "Co_S(-1) has another spin within 0.05 eV in HSE06, so its spin is undecided.", "At the charge +2, HSE06 didn't hold a further hole at the defect.", "In HSE06 the level to the charge -2 lies well inside the conduction band, and isn't listed."], "host_values": {"lattice_constants_Å": {"HSE06": [3.159], "r²SCAN+rVV10": [3.17], "rev-vdW-DF2": [3.173]}, "bonds_in_HSE06_Å": {"W–S": [2.4]}, "band_gap_eV": {"HSE06": 2.36, "screened hybrid": 2.93, "r²SCAN+rVV10": 1.97, "rev-vdW-DF2": 1.86, "r²SCAN+rVV10 with spin–orbit coupling": 1.71, "G₀W₀ from r²SCAN, on HSE06's structure": 2.7}, "valence_band_from_the_vacuum_eV": {"HSE06": -6.11, "screened hybrid": -6.43, "r²SCAN+rVV10": -5.95, "rev-vdW-DF2": -5.93, "r²SCAN+rVV10 with spin–orbit coupling": -5.72}, "static_screening_length_in_r²SCAN+rVV10_Å": 37.7, "formation_energy_eV_per_formula_unit": {"HSE06": -2.74, "r²SCAN+rVV10": -2.55, "rev-vdW-DF2": -2.49}}, "formation_energy_when_neutral_eV": {"from hcp Co and α-S": {"HSE06": 3.65, "r²SCAN+rVV10": 4.3, "rev-vdW-DF2": 4.23, "r²SCAN+rVV10 in the large cell": 4.3}, "on the two limits": "They are lower bounds, since a guest's own compounds with the host's elements may form first, which can raise them by several eV.", "W-rich, with Co from hcp Co": {"HSE06": 2.28, "r²SCAN+rVV10": 3.03, "rev-vdW-DF2": 2.98}, "S-rich, with Co from hcp Co": {"HSE06": 3.65, "r²SCAN+rVV10": 4.3, "rev-vdW-DF2": 4.23}}, "charge_with_the_Fermi_level_at_mid_gap": {"HSE06": "0", "screened hybrid": "0", "r²SCAN+rVV10": "0", "rev-vdW-DF2": "0"}, "charges_stable_within_the_gap": {"HSE06": [1, 0, -1], "screened hybrid": [1, 0, -1]}, "charge_transition_levels": [{"transition": "(+1/0)", "from_the_vacuum_eV": {"HSE06": -5.37, "screened hybrid": -5.44, "r²SCAN+rVV10": -5.53, "rev-vdW-DF2": -5.91, "r²SCAN+rVV10 with spin–orbit coupling": -5.52, "r²SCAN+rVV10 in the large cell": -5.54}, "above_the_valence_band_eV": {"HSE06": 0.74, "screened hybrid": 0.99, "r²SCAN+rVV10": 0.42, "rev-vdW-DF2": 0.02, "r²SCAN+rVV10 with spin–orbit coupling": 0.2, "r²SCAN+rVV10 in the large cell": 0.41}, "below_the_conduction_band_eV": {"HSE06": 1.62, "screened hybrid": 1.93, "r²SCAN+rVV10": 1.55, "rev-vdW-DF2": 1.85, "r²SCAN+rVV10 with spin–orbit coupling": 1.51, "r²SCAN+rVV10 in the large cell": 1.56}}, {"transition": "(0/-1)", "from_the_vacuum_eV": {"HSE06": -4.03, "screened hybrid": -4.06, "r²SCAN+rVV10": -4.07, "rev-vdW-DF2": -4.08, "r²SCAN+rVV10 with spin–orbit coupling": -4.07, "r²SCAN+rVV10 in the large cell": -4.07}, "above_the_valence_band_eV": {"HSE06": 2.08, "screened hybrid": 2.38, "r²SCAN+rVV10": 1.88, "rev-vdW-DF2": 1.85, "r²SCAN+rVV10 with spin–orbit coupling": 1.65, "r²SCAN+rVV10 in the large cell": 1.88}, "below_the_conduction_band_eV": {"HSE06": 0.28, "screened hybrid": 0.55, "r²SCAN+rVV10": 0.09, "rev-vdW-DF2": 0.02, "r²SCAN+rVV10 with spin–orbit coupling": 0.06, "r²SCAN+rVV10 in the large cell": 0.09}}], "agreement_of_the_methods": "HSE06, r²SCAN+rVV10 and rev-vdW-DF2 agree on the sign of the formation energy from the elements, and span 0.65 eV, or 15% of the largest. HSE06, screened hybrid, r²SCAN+rVV10 and rev-vdW-DF2 agree on its charge at mid-gap. From the vacuum, the 4 functionals' (+1/0) levels span 0.54 eV, or 23% of HSE06's gap. From the vacuum, the 4 functionals' (0/-1) levels span 0.05 eV, or 2% of HSE06's gap.", "states": [{"charge": 1, "method": "HSE06", "net_spin_μB": 2, "structure": "One Co lies 0.37 Å outwards and 0.07 Å sideways from a site of S, with 3 W at 2.65 (×2) and 2.69 Å.", "largest_moments_μB": ["Co 2.07"], "Bader_charges_e": ["Co +0.34"], "one_electron_levels_in_the_gap_eV": {"HSE06": ["1.53 (×2): up, empty, 59% on W, 29% on S, 12% on Co", "1.63 (×2): down, empty, 56% on W, 27% on S, 18% on Co"], "r²SCAN+rVV10 with spin–orbit coupling": ["0.85: empty", "0.90: empty", "0.98 (×2): empty", "1.15: empty", "1.26: empty"]}, "charge_correction_eV": 0.85, "nearest_atoms": ["Co 0.00 0.00 1.87", "W 1.59 0.92 -0.10", "W 0.06 -1.75 -0.12", "W -1.49 0.93 -0.12", "S -3.01 0.02 1.50", "S -1.49 -2.63 1.50", "S 3.13 0.02 1.51", "S 1.59 2.70 1.50", "S -1.48 2.71 1.49", "S 1.61 -2.64 1.50", "S 0.06 0.03 -1.69"]}, {"charge": 0, "method": "HSE06", "net_spin_μB": 1, "structure": "One Co lies 0.25 Å outwards from a site of S, with 3 W at 2.55 and 2.62 (×2) Å.", "largest_moments_μB": ["Co 1.94", "W -0.31", "W -0.31", "W -0.15"], "Bader_charges_e": ["Co +0.26"], "one_electron_levels_in_the_gap_eV": {"HSE06": ["1.96 (×2): up, empty, 59% on W, 30% on S, 12% on Co", "0.31: down, filled, 53% on W, 25% on S, 22% on Co", "2.22: down, empty, 54% on W, 24% on Co, 22% on S"], "r²SCAN+rVV10 with spin–orbit coupling": ["0.16: filled", "0.22: filled", "1.27: empty", "1.39: empty", "1.51: empty", "1.63: empty"]}, "nearest_atoms": ["Co 0.00 0.00 1.75", "W -0.01 -1.76 -0.09", "W -1.59 0.91 -0.11", "W 1.59 0.91 -0.11", "S 1.55 -2.64 1.51", "S -1.56 -2.64 1.51", "S -1.56 2.69 1.50", "S 1.55 2.69 1.50", "S 3.10 0.02 1.50", "S -3.11 0.02 1.51", "S -0.01 0.03 -1.66"], "next_states_found": [{"higher_by_eV": {"HSE06": 0.13}, "net_spin_μB": 3, "structure": "One Co lies 0.32 Å outwards and 0.19 Å sideways from a site of S, with 3 W at 2.62 (×2) and 2.69 Å."}]}, {"charge": -1, "method": "HSE06", "net_spin_μB": 2, "structure": "One Co lies 0.21 Å outwards from a site of S, with 3 W at 2.51 and 2.59 (×2) Å.", "largest_moments_μB": ["Co 2.06", "W -0.14"], "Bader_charges_e": ["Co +0.25"], "one_electron_levels_in_the_gap_eV": {"HSE06": ["1.43: up, filled, 59% on W, 29% on S, 12% on Co", "2.26: up, empty, 65% on W, 25% on S, 10% on Co", "0.09: down, filled, 48% on W, 33% on S, 19% on Co", "0.23: down, filled, 60% on W, 29% on S, 11% on Co", "0.76: down, filled, 51% on W, 25% on Co, 24% on S"], "r²SCAN+rVV10 with spin–orbit coupling": ["0.50: filled", "0.62: filled", "1.24: filled", "1.63: empty"]}, "charge_correction_eV": 0.74, "nearest_atoms": ["Co 0.00 0.00 1.71", "W 0.00 -1.79 -0.06", "W -1.65 0.82 -0.12", "W 1.64 0.82 -0.12", "S 1.57 2.60 1.50", "S -1.57 2.60 1.50", "S 1.57 -2.69 1.52", "S -1.57 -2.69 1.52", "S 3.14 -0.06 1.51", "S -3.14 -0.05 1.51", "S 0.00 -0.03 -1.64"], "next_states_found": [{"higher_by_eV": {"HSE06": 0.03}, "net_spin_μB": 4, "structure": "One Co lies 0.27 Å outwards from a site of S, with 3 W at 2.62 (×2) and 2.64 Å."}, {"higher_by_eV": {"HSE06": 0.71}, "net_spin_μB": 0, "structure": "One Co lies 0.05 Å outwards from a site of S, with 3 W at 2.45 Å."}]}], "run_times": ["r²SCAN+rVV10 single point in our DFT code (48 atoms): 13 s on 4 vCPUs (AMD EPYC).", "r²SCAN+rVV10 rough relaxations of the search, up to eight in turn, in our DFT code, 15 runs (48 atoms): 26 to 1,750 s each on 4 vCPUs (AMD EPYC).", "relaxations with a learned potential, and not DFT (48 atoms): 8 s on one shared H100.", "relaxations with the learned potential PET-MAD, and not DFT (48 atoms): 107 s on 16 vCPUs (Intel Xeon).", "r²SCAN+rVV10 single point in our DFT code, 6 runs (108 atoms): 25 to 150 s each on 16 vCPUs (AMD EPYC).", "r²SCAN+rVV10 relaxation in our DFT code, 10 runs (108 atoms): 48 to 261 s each on 16 vCPUs (AMD EPYC).", "HSE06 single point in our DFT code (108 atoms): 15 s on one H200.", "HSE06 relaxation in our DFT code, 7 runs (108 atoms): 16 to 35 s each on one H200.", "HSE06 relaxation in our DFT code, 2 runs (108 atoms): 34 to 47 s each on one H100.", "HSE06 search for a lower electronic state in our DFT code, 3 runs (108 atoms): 54 to 83 s each on one H200.", "r²SCAN+rVV10 search for a lower electronic state in our DFT code, 5 runs (108 atoms): 243 to 1,501 s each on 16 vCPUs (AMD EPYC, Intel Xeon).", "screened hybrid single point in our DFT code (108 atoms): 26 s on one H100.", "screened hybrid single point with a search for a lower electronic state in our DFT code (108 atoms): 183 s on one H100.", "rev-vdW-DF2 single point in our DFT code (108 atoms): 19 s on 16 vCPUs (AMD EPYC).", "rev-vdW-DF2 relaxation with a search for a lower electronic state in our DFT code, 4 runs (108 atoms): 139 to 211 s each on 16 vCPUs (AMD EPYC).", "r²SCAN+rVV10 spin–orbit single point in our DFT code (108 atoms): 12 s on one H200.", "r²SCAN+rVV10 spin–orbit single point with a search for a lower electronic state in our DFT code, 3 runs (108 atoms): 64 to 104 s each on one H200.", "r²SCAN+rVV10 single point in our DFT code (243 atoms): 13 s on one H200.", "r²SCAN+rVV10 relaxation in our DFT code, 4 runs (243 atoms): 35 to 44 s each on one H200.", "screened hybrid single point with a search for a lower electronic state in our DFT code, 3 runs (108 atoms): 136 to 194 s each on one H200.", "r²SCAN+rVV10 spin–orbit single point with a search for a lower electronic state in our DFT code (108 atoms): 92 s on one H100.", "HSE06 search for a lower electronic state in our DFT code (108 atoms): 91 s on one H100."]}